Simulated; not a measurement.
{"formula": "Zr4C2Sb", "space_group": "Cmcm", "property": "relaxed structure and formation energy", "method": {"name": "r²SCAN", "program": "dft", "known_error": "On alloys and other crystals with few anions or none in our tests, it missed measured formation enthalpies by 0.05 eV per atom and volumes by 1.5% on average. Its competing phases and elements may have used any of our builds. Put on one zero, their energies agreed within 0.13 meV per atom in nine of ten, but about one magnetic run in fifty ended in another state."}, "notes": ["A learned potential took the relaxation's first steps, and DFT finished it. No distortion of lower symmetry was looked for, except any that an order of spins or orbitals brings, so the crystal may be unstable against one.", "The values with spin–orbit coupling rest on a further run, with no atom moved. All the others leave it out.", "The hull is built from a list of measured and predicted phases of these elements, in the same method. Most of those were relaxed by a learned potential and then loosely by DFT, which in a few left the potential's cell as it was.", "In our tests the cohesive energies of 22 transition metals missed by 0.4 eV per atom on average, and a compound carries its elements' errors in proportion.", "The states at the Fermi level are averaged over about 0.1 eV.", "A label such as Zr1 counts that element's sites, in the structure's order.", "The formation energy is relative to ω-Zr (lower in r²SCAN than its usual form), graphite and rhombohedral Sb.", "Our list of phases has no other structure of this formula, so none was compared."], "structure": {"cell": {"a": 3.544, "b": 11.363, "c": 12.029}, "sites": [["Zr", "4a", 0, 0, 0], ["Zr", "4c", 0, 0.4143, 0.25], ["Zr", "8f", 0, 0.2604, 0.6022], ["C", "8f", 0, 0.3648, 0.0618], ["Sb", "4c", 0, 0.108, 0.25]], "relaxed_in": "r²SCAN", "before_relaxation": {"source": "a calculated one from the Alexandria database", "space_group": "Cmcm", "cell": {"a": 3.548, "b": 11.408, "c": 12.08}, "sites": [["Zr", "4a", 0, 0, 0], ["Zr", "4c", 0, 0.414, 0.25], ["Zr", "8f", 0, 0.26, 0.6024], ["C", "8f", 0, 0.365, 0.0615], ["Sb", "4c", 0, 0.1081, 0.25]]}}, "values": {"formation_energy_eV_per_atom": -0.862, "energy_above_hull_meV_per_atom": 68, "cohesive_energy_eV_per_atom": 6.65, "band_gap_eV": 0.0, "states_at_fermi_level_per_eV_per_atom": 0.29, "unenhanced_sommerfeld_coefficient_mJ_per_K2_per_mol_of_atoms": 0.69, "density_g_per_cm3": 7.0, "volume_Å3_per_atom": 17.3, "magnetic_order": "none", "formation_energy_with_spin_orbit_eV_per_atom": -0.863, "band_gap_with_spin_orbit_eV": 0.0, "states_at_fermi_level_with_spin_orbit_per_eV_per_atom": 0.29, "dimensions_of_bonding": 3, "is_polar": false, "nearest_neighbours_Å": {"Zr–C": 2.3, "Zr–Sb": 2.83}, "neighbours": {"Zr1": "4 C at 2.46 Å, 12 Zr at 3.20 to 3.62 Å and 2 Sb at 3.25 Å", "Zr2": "2 C at 2.33 Å (152° apart), 2 Sb at 2.83 Å and 10 Zr (4 at 3.20, 2 at 3.54 and 4 at 3.62 Å) [1 more Sb at 3.48 Å]", "Zr3": "3 C (1 at 2.30 and 2 at 2.32 Å), 2 Sb at 2.92 Å and 10 Zr at 3.04 to 3.56 Å", "C": "6 Zr at 2.30 to 2.46 Å [CZr₆ octahedron, angles 82 to 99°]", "Sb": "8 Zr (2 at 2.83, 4 at 2.92 and 2 at 3.25 Å)"}, "shortest_distances_of_other_pairs_Å": {"Sb–Sb": 3.54}, "lowest_mixture_of_other_formulas": [{"formula": "Zr3CSb", "space_group": "Cmcm", "share_of_atoms": 0.714, "formation_energy_eV_per_atom": -0.9, "structure_is_from": "Alexandria"}, {"formula": "ZrC", "space_group": "Fm-3m", "share_of_atoms": 0.286, "formation_energy_eV_per_atom": -1.003, "structure_is_from": "the Materials Project"}], "energy_above_that_mixture_meV_per_atom": 68}, "notes_on_the_results": {"notes": ["Through its 4 C, Zr1 shares edges with 4 Zr, and corners with 12 Zr (Zr–C–Zr 94 to 174°). Through its 2 C, Zr2 shares corners with 10 Zr (Zr–C–Zr 87 to 163°). Through its 3 C, Zr3 shares edges with 3 Zr, and corners with 9 Zr (Zr–C–Zr 87 to 174°). That count leaves out Sb.", "No lower state came from starting with parallel spins.", "Its electrons could fill whole bands, but these overlap the next by at least 1.30 eV."]}, "run_times": {"relaxation_and_ground_state": ["The learned potential PET-MAD, first guess at the structure, which DFT may not use (14 atoms): 13 s on 4 vCPUs (Intel Xeon).", "r²SCAN single point, 2 runs (14 atoms): 16 s (48 k-points, spin-polarised) and 17 s (180 k-points, light settings) on 4 vCPUs (AMD EPYC).", "r²SCAN single point, 3 runs (14 atoms): from 8 s to 14 s (both of those: 180 k-points, spin-polarised, light settings) on 16 vCPUs, summing to 33 s.", "r²SCAN relaxation (14 atoms, 192 k-points, 5 steps): 18 s on 16 vCPUs (Intel Xeon).", "r²SCAN single point with band energies (14 atoms, 192 k-points, bands at 189 k-points): 15 s on 16 vCPUs (AMD EPYC).", "r²SCAN single point with density of states (14 atoms, 96 k-points, 768-point k-mesh for the density of states): 11 s on 16 vCPUs (AMD EPYC).", "r²SCAN+SOC single point with density of states (14 atoms, 96 k-points, 768-point k-mesh for the density of states): 30 s on 16 vCPUs (AMD EPYC).", "Together these used 32 vCPU-minutes."]}}